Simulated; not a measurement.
{"formula": "Y(SeO4)F", "space_group": "C2/m", "property": "orbital make-up of the electronic states", "method": {"name": "r²SCAN, with Löwdin's projections of the states", "program": "our DFT code", "known_error": "In our tests on 61 crystals, our DFT code and VASP agreed within 0.05 eV on a centre and 1 point on a share nine times in ten, but another choice of orbitals often changes a share by 10 to 60% of itself, and typically moves a centre by 0.1 eV, or by 0.3 for an early metal's d and 0.7 for a metal's p."}, "notes": ["Our DFT code projects the states on free atoms' orbitals, made orthogonal by Löwdin's method, and our own script averages over energy, so counts and shares are approximate.", "A shell's centre is the mean energy of the middle 80% of its filled states, over all its element's atoms, and its marks are the means around their 10% and 90% points. Its count includes its share of the bonds, so a formally empty shell has one too.", "What a shell has below the lowest energy that is counted, as in the 2s bands of N, O and F, is left out, so its count can be short.", "Energies are from the valence-band top, and states are counted down to −12 eV. A shell may have gaps between its marks, so its centre is a mean and needn't be a level. Weight in a distant band can pull a mark far out, and the centre too.", "The shares of the highest filled and the lowest empty state are means over any states that are degenerate with them. Those within 0.3 eV can differ, since a flatter band nearby can outweigh that state.", "The d shell of Y is wide enough to take in part of the neighbours' states, so its weight in the filled states can be too high.", "These states are calculated without spin–orbit coupling, which would split Se 4p.", "The remaining notes are on the crystal's structure and ground state.", "The gap in r²SCAN is typically 20 to 30% too narrow, by our tests."], "caution": "Some of these results are doubtful; see the notes after them.", "structure": {"cell": {"a": 9.065, "b": 7.114, "c": 6.657, "beta": 106.1}, "sites": [["Y", "4i", 0.2053, 0, 0.1199], ["Se", "4i", 0.35, 0, 0.7188], ["O", "4i", 0.2392, 0, 0.4824], ["O", "4i", 0.469, 0, 0.2686], ["O", "8j", 0.1922, 0.3228, 0.1438], ["F", "4i", 0.0226, 0, 0.8258]], "relaxed_in": "r²SCAN", "starting_structure": "a calculated one from the Alexandria database"}, "values": {"filled_shells": {"Y 4d": {"electrons_per_atom": 1.0, "centre_eV": -2.94, "lower_mark_eV": -6.3, "upper_mark_eV": -1.0}, "Se 4p": {"electrons_per_atom": 1.4, "centre_eV": -5.25, "lower_mark_eV": -5.7, "upper_mark_eV": -3.3}, "O 2p": {"electrons_per_atom": 4.9, "centre_eV": -2.0, "lower_mark_eV": -5.7, "upper_mark_eV": -0.3}, "F 2p": {"electrons_per_atom": 5.6, "centre_eV": -1.87, "lower_mark_eV": -2.8, "upper_mark_eV": -0.9}}, "shares_within_0.3_eV_of_the_valence_band_top_percent": {"O 2p": 96, "F 2p": 2, "Y 4d": 1, "the rest": 1}, "shares_within_0.3_eV_of_the_conduction_band_bottom_percent": {"O 2p": 35, "Y 4d": 13, "the rest": 51}, "shares_of_the_highest_filled_state_percent": {"O 2p": 95, "F 2p": 3, "the rest": 1}, "shares_of_the_lowest_empty_state_percent": {"O 2p": 31, "Y 4d": 1, "the rest": 68}}, "ground_state": {"method": "r²SCAN", "program": "our DFT code", "energy_above_hull_meV_per_atom": 0, "magnetic_order": "none"}, "notes_on_the_results": {"notes": ["The rest of the states lies in shells that aren't named, such as most elements' outer s, or in no orbital, as between the atoms. At the conduction-band bottom it is so large that the named shells are a poor description. Most metals' empty p shells aren't projected on, so their neighbours' counts and shares take in part of that weight."]}, "run_times": {"this_property": ["Our DFT code, r²SCAN single point with density of states (14 atoms, 100 k-points, 900-point k-mesh for the density of states): 23 s on 16 vCPUs (AMD EPYC)."]}}